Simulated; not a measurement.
{"formula": "BeSnSb2", "space_group": "I-42d", "property": "electric field gradients and quadrupole couplings", "method": {"name": "r²SCAN+rVV10", "program": "dft", "known_error": "In our tests on 74 crystals, 83 quadrupole couplings of various elements lay typically 10% from the measured ones, and within 25% four times in five, though small ones can be far off."}, "notes": ["The gradients are for atoms at rest. Vzz is the tensor's principal value of largest size. A coupling is the size of eQVzz/h, for the isotope's tabulated quadrupole moment Q (Stone, IAEA, INDC(NDS)-0833, 2021).", "Spin–orbit coupling is left out, which can move the gradients at and beside Sn and Sb. In our tests it moved some heavy elements' by next to nothing, and Bi's in Bi₂Se₃ by over half.", "The remaining notes are on the crystal's structure and ground state.", "With spin–orbit coupling a gap in r²SCAN+rVV10 is usually too narrow, so it needn't be nearer the real one than the gap without."], "caution": "The crystal's structure or ground state is in some doubt; see the notes after the results.", "structure": {"cell": {"a": 6.052, "c": 12.144}, "sites": [["Be", "4a", 0, 0, 0], ["Sn", "4b", 0, 0, 0.5], ["Sb", "8d", 0.1979, 0.25, 0.125]], "relaxed_in": "r²SCAN+rVV10", "starting_structure": "a calculated one, made by putting other elements into a structure from the Materials Project or the Crystallography Open Database and relaxing it with the learned potential PET-OMat"}, "values": {"sites": {"Be": {"Vzz_1e21_V_per_m2": -0.043, "asymmetry": 0.0, "isotope": "9Be", "quadrupole_coupling_size_MHz": 0.055, "highest_NQR_line_MHz": 0.027}, "Sn": {"Vzz_1e21_V_per_m2": 0.9, "asymmetry": 0.0}, "Sb": {"Vzz_1e21_V_per_m2": -30.8, "asymmetry": 0.51, "Vzz_axis": "at 29° to its shortest bond (to Be)", "isotope": "121Sb", "quadrupole_coupling_size_MHz": 404, "highest_NQR_line_MHz": 116}}}, "ground_state": {"method": "r²SCAN+rVV10", "program": "dft", "energy_above_hull_meV_per_atom": 0, "magnetic_order": "none"}, "notes_on_the_results": {"notes": ["By Löwdin's projections, Sb's p orbital along the axis of Vzz holds 1.24 electrons, and the two across it 1.03 each on average. These counts move charge from anions to cations, so they compare only between sites with like neighbours, and to about 0.03 electron. They can explain a change of tens of percent in a gradient, but no smaller one.", "The remaining notes are on the crystal's structure and ground state.", "In r²SCAN+rVV10, a gap as narrow as this crystal's is often half the real one, or less."]}, "run_times": {"this_property": ["r²SCAN+rVV10 single point with electric field gradients (8 atoms, 200 k-points): 21 s on 4 vCPUs (AMD EPYC).", "r²SCAN+rVV10 single point (8 atoms, 200 k-points): 18 s on 4 vCPUs (AMD EPYC).", "Together these used 2.6 vCPU-minutes."]}}